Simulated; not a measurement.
{"formula": "In6Se7", "space_group": "P2_1/m", "property": "phonon spectrum", "method": {"name": "harmonic phonons by finite displacements in r²SCAN+rVV10", "program": "The DFT code for the forces and phonopy 4.13 for the interpolation, with our own scripts for the force constants and sums", "known_error": "In our tests on crystals that r²SCAN makes metals without moments, the entropy at 298 K was typically 2% from the measured one and at worst 13% too low (13 crystals), the highest optical frequency at Γ, without any longitudinal shift, typically 4% and at worst 14% (14), and the zone's boundary wasn't tested."}, "notes": ["The force constants are from frozen waves at 8 distinct wavevectors, on a superlattice that is at least 8 Å across. The softest waves were calculated again with more k-points.", "The electrons are smeared by 0.15 eV, which weakens any anomaly that comes from the Fermi surface.", "On a superlattice under 10 Å across the displacements may be off by 5% or more, since it has few of the long waves on which they rest.", "The sums over the modes are given whether or not the crystal survives to each temperature, and leave out anharmonicity, thermal expansion and the electrons' part.", "The k-points can move a metal's low modes far: in our tests a denser mesh raised one by half in one metal, and made a large imaginary one real in another.", "An instability that the Fermi surface causes between the calculated wavevectors could be missed, as could a weak one to a uniform strain.", "The Debye temperature is that of a Debye spectrum with the same mean frequency, and can lie far from the usual one, which rests on the sound waves.", "The dispersion's lines are in the reciprocal axes of the conventional cell, and run from Γ up to the wave that doubles the primitive cell. A point with * is interpolated, which is least sure for the lowest branches, and can make a real mode imaginary. On a superlattice under 10 Å across, a low mode with * can be off by half or more, as one was in our test of HfVGe.", "Wavevectors q are in the reciprocal axes of the conventional cell."], "caution": "Some of these results are doubtful; see the notes after them.", "values": {"has_imaginary_modes": false, "highest_frequency_cm-1": 225, "optical_frequencies_at_gamma_cm-1": [21, 23, 29, 32, 32, 35, 35, 40, 44, 44, 47, 48, 50, 53, 54, 58, 60, 60, 61, 64, 64, 66, 66, 69, 73, 75, 78, 85, 93, 100, 100, 104, 110, 112, 115, 117, 119, 126, 126, 126, 128, 129, 135, 137, 138, 141, 144, 150, 151, 152, 155, 158, 158, 158, 159, 161, 164, 165, 166, 167, 168, 169, 171, 174, 177, 180, 181, 185, 188, 191, 194, 208, 213, 216, 225], "frequencies_at_zone_boundary_cm-1": {"q = (0, 0, 1/2)": [13, 16, 19, 19, 24, 27, 28, 31, 33, 35, 38, 42, 44, 46, 48, 49, 51, 54, 56, 58, 61, 62, 64, 65, 66, 66, 68, 77, 79, 80, 86, 94, 100, 100, 105, 110, 114, 115, 118, 119, 126, 126, 128, 128, 129, 134, 135, 141, 142, 145, 147, 150, 151, 157, 158, 158, 159, 159, 161, 164, 165, 165, 168, 170, 172, 173, 174, 176, 180, 186, 189, 189, 192, 197, 208, 215, 218, 225], "q = (1/2, 0, 0)": [20, 23, 25, 28, 30, 32, 34, 35, 38, 40, 42, 43, 45, 47, 47, 52, 52, 52, 53, 56, 59, 62, 62, 66, 68, 69, 75, 76, 76, 78, 85, 90, 90, 97, 101, 102, 105, 116, 117, 122, 124, 127, 132, 137, 139, 140, 143, 143, 144, 148, 149, 150, 154, 156, 158, 158, 159, 160, 160, 162, 166, 166, 168, 168, 170, 173, 175, 178, 179, 183, 191, 193, 194, 201, 208, 209, 216, 223], "q = (1/2, 0, 1/2)": [21, 24, 25, 27, 28, 30, 34, 35, 38, 41, 42, 42, 46, 47, 48, 52, 52, 53, 55, 57, 59, 62, 63, 66, 66, 69, 75, 75, 75, 78, 84, 89, 91, 97, 101, 101, 105, 116, 117, 122, 127, 127, 131, 137, 138, 141, 142, 143, 143, 148, 148, 148, 153, 154, 156, 158, 159, 160, 166, 166, 166, 166, 166, 169, 170, 173, 176, 176, 179, 180, 190, 192, 195, 201, 208, 209, 216, 223], "q = (0, 1/2, 0)": [40, 40, 48, 48, 49, 49, 50, 50, 52, 52, 54, 54, 57, 57, 60, 60, 62, 62, 67, 67, 69, 69, 73, 73, 84, 84, 86, 86, 94, 94, 99, 99, 105, 105, 114, 114, 116, 116, 128, 128, 128, 128, 134, 134, 139, 139, 144, 144, 149, 149, 151, 151, 159, 159, 162, 162, 167, 167, 169, 169, 170, 170, 174, 174, 174, 174, 177, 177, 180, 180, 181, 181, 185, 185, 202, 202, 218, 218], "q = (0, 1/2, 1/2)": [40, 40, 48, 48, 48, 48, 51, 51, 53, 53, 54, 54, 56, 56, 60, 60, 62, 62, 66, 66, 68, 68, 74, 74, 84, 84, 86, 86, 94, 94, 99, 99, 105, 105, 114, 114, 116, 116, 127, 127, 130, 130, 132, 132, 138, 138, 143, 143, 150, 150, 154, 154, 159, 159, 162, 162, 166, 166, 168, 168, 170, 170, 174, 174, 174, 174, 176, 176, 180, 180, 182, 182, 185, 185, 202, 202, 218, 218], "q = (1/2, 1/2, 0)": [40, 40, 44, 44, 47, 47, 52, 52, 54, 54, 56, 56, 60, 60, 61, 61, 62, 62, 66, 66, 69, 69, 69, 69, 78, 78, 84, 84, 89, 89, 95, 95, 106, 106, 114, 114, 119, 119, 128, 128, 133, 133, 138, 138, 145, 145, 147, 147, 149, 149, 152, 152, 154, 154, 161, 161, 169, 169, 170, 170, 171, 171, 172, 172, 175, 175, 177, 177, 180, 180, 180, 180, 184, 184, 204, 204, 219, 219], "q = (1/2, 1/2, 1/2)": [40, 40, 44, 44, 48, 48, 51, 51, 54, 54, 57, 57, 60, 60, 61, 61, 63, 63, 63, 63, 68, 68, 71, 71, 80, 80, 84, 84, 89, 89, 94, 94, 106, 106, 114, 114, 119, 119, 127, 127, 134, 134, 138, 138, 144, 144, 147, 147, 150, 150, 153, 153, 154, 154, 161, 161, 169, 169, 170, 170, 171, 171, 172, 172, 175, 175, 178, 178, 179, 179, 180, 180, 184, 184, 204, 204, 219, 219]}, "dispersion_cm-1": {"(ζ, 0, 0)": {"ζ = 0": [0, 0, 0, 21, 23, 29, 32, 32, 35, 35, 40, 44, 44, 47, 48, 50, 53, 54, 58, 60, 60, 61, 63, 64, 66, 66, 69, 73, 75, 78, 85, 93, 100, 100, 104, 109, 112, 115, 117, 119, 126, 126, 126, 128, 129, 135, 137, 138, 141, 143, 150, 151, 152, 155, 158, 158, 159, 159, 161, 164, 165, 165, 167, 168, 169, 171, 173, 177, 180, 181, 185, 188, 191, 194, 208, 213, 216, 225], "ζ = 1/4*": [16, 17, 19, 28, 28, 29, 34, 35, 35, 36, 36, 43, 44, 47, 49, 50, 52, 52, 57, 58, 60, 61, 63, 65, 65, 69, 72, 73, 74, 81, 84, 95, 100, 100, 101, 101, 107, 116, 118, 120, 123, 126, 129, 133, 137, 137, 138, 141, 143, 148, 150, 151, 154, 156, 157, 158, 159, 159, 161, 165, 165, 166, 166, 168, 168, 173, 174, 177, 180, 182, 184, 190, 195, 198, 208, 211, 216, 224], "ζ = 1/2": [20, 23, 25, 28, 30, 32, 34, 35, 38, 40, 42, 43, 45, 47, 47, 52, 52, 52, 53, 56, 59, 62, 62, 66, 68, 69, 75, 76, 76, 78, 85, 90, 90, 97, 101, 102, 105, 116, 117, 122, 124, 127, 132, 137, 139, 140, 143, 143, 144, 148, 149, 150, 154, 156, 158, 158, 159, 160, 160, 162, 166, 166, 168, 168, 170, 173, 175, 178, 179, 183, 191, 193, 194, 201, 208, 209, 216, 223]}, "(0, ζ, 0)": {"ζ = 0": [0, 0, 0, 21, 23, 29, 32, 32, 35, 35, 40, 44, 44, 47, 48, 50, 53, 54, 58, 60, 60, 61, 63, 64, 66, 66, 69, 73, 75, 78, 85, 93, 100, 100, 104, 109, 112, 115, 117, 119, 126, 126, 126, 128, 129, 135, 137, 138, 141, 143, 150, 151, 152, 155, 158, 158, 159, 159, 161, 164, 165, 165, 167, 168, 169, 171, 173, 177, 180, 181, 185, 188, 191, 194, 208, 213, 216, 225], "ζ = 1/4*": [30, 32, 35, 35, 37, 40, 46, 46, 46, 49, 50, 52, 54, 55, 55, 61, 63, 65, 65, 68, 68, 72, 73, 76, 78, 81, 83, 83, 83, 85, 87, 89, 103, 107, 110, 111, 115, 119, 124, 125, 128, 128, 130, 134, 137, 139, 142, 142, 144, 146, 147, 151, 152, 156, 159, 160, 162, 163, 164, 166, 168, 168, 169, 170, 172, 173, 173, 177, 178, 179, 180, 181, 183, 187, 205, 206, 215, 220], "ζ = 1/2": [40, 40, 48, 48, 49, 49, 50, 50, 52, 52, 54, 54, 57, 57, 60, 60, 62, 62, 67, 67, 69, 69, 73, 73, 84, 84, 86, 86, 94, 94, 99, 99, 105, 105, 114, 114, 116, 116, 128, 128, 128, 128, 134, 134, 139, 139, 144, 144, 149, 149, 151, 151, 159, 159, 162, 162, 167, 167, 169, 169, 170, 170, 174, 174, 174, 174, 177, 177, 180, 180, 181, 181, 185, 185, 202, 202, 218, 218]}, "(0, 0, ζ)": {"ζ = 0": [0, 0, 0, 21, 23, 29, 32, 32, 35, 35, 40, 44, 44, 47, 48, 50, 53, 54, 58, 60, 60, 61, 63, 64, 66, 66, 69, 73, 75, 78, 85, 93, 100, 100, 104, 109, 112, 115, 117, 119, 126, 126, 126, 128, 129, 135, 137, 138, 141, 143, 150, 151, 152, 155, 158, 158, 159, 159, 161, 164, 165, 165, 167, 168, 169, 171, 173, 177, 180, 181, 185, 188, 191, 194, 208, 213, 216, 225], "ζ = 1/4*": [7, 10, 14, 19, 24, 26, 31, 31, 35, 37, 39, 42, 44, 47, 49, 50, 50, 54, 57, 58, 61, 62, 64, 64, 66, 66, 69, 75, 78, 80, 85, 94, 100, 100, 105, 110, 113, 115, 118, 119, 126, 126, 127, 129, 129, 135, 135, 140, 141, 145, 148, 151, 151, 156, 158, 158, 159, 159, 161, 164, 165, 165, 167, 170, 171, 172, 173, 178, 180, 181, 188, 189, 190, 195, 208, 215, 217, 225], "ζ = 1/2": [13, 16, 19, 19, 24, 27, 28, 31, 33, 35, 38, 42, 44, 46, 48, 49, 51, 54, 56, 58, 61, 62, 64, 65, 66, 66, 68, 77, 79, 80, 86, 94, 100, 100, 105, 110, 114, 115, 118, 119, 126, 126, 128, 128, 129, 134, 135, 141, 142, 145, 147, 150, 151, 157, 158, 158, 159, 159, 161, 164, 165, 165, 168, 170, 172, 173, 174, 176, 180, 186, 189, 189, 192, 197, 208, 215, 218, 225]}}, "density_of_states": {"bin_width_cm-1": 20, "percent_of_modes": [1, 5, 16, 12, 7, 8, 9, 13, 18, 5, 4, 1]}, "mean_frequency_cm-1": 117, "mean_frequency_by_element_cm-1": {"In": 99, "Se": 132}, "debye_temperature_of_the_mean_frequency_K": 224, "widest_gap_cm-1": 0, "zero_point_energy_meV_per_atom": 21.7, "vibrational_free_energy_meV_per_atom": {"50 K": 20, "100 K": 13, "200 K": -14, "298 K": -54, "600 K": -219, "1000 K": -497}, "vibrational_entropy_J_per_K_mol_atoms": {"50 K": 7.7, "100 K": 18.6, "200 K": 33.6, "298 K": 43.1, "600 K": 60.3, "1000 K": 73.0}, "isochoric_heat_capacity_J_per_K_mol_atoms": {"50 K": 11.7, "100 K": 19.4, "200 K": 23.3, "298 K": 24.2, "600 K": 24.7, "1000 K": 24.9}, "isochoric_specific_heat_at_298_K_J_per_g_K": 0.253, "mean_on_site_force_constant_N_per_m": {"In": 88, "Se": 91}, "rms_displacement_along_one_axis_at_298_K_Å": {"In": 0.137, "Se": 0.116}, "rms_displacement_along_one_axis_at_0_K_Å": {"In": 0.046, "Se": 0.045}, "rms_displacement_by_axis_at_298_K_Å": {"In": {"a": 0.137, "b": 0.128, "c": 0.143}, "Se": {"a": 0.123, "b": 0.108, "c": 0.119}}}, "structure": {"cell": {"a": 9.465, "b": 4.065, "c": 17.705, "beta": 100.79}, "sites": [["In", "2e", 0.0172, 0.25, 0.1048], ["In", "2e", 0.0679, 0.25, 0.6253], ["In", "2e", 0.328, 0.25, 0.967], ["In", "2e", 0.4709, 0.25, 0.7725], ["In", "2e", 0.6471, 0.25, 0.4529], ["In", "2e", 0.8187, 0.25, 0.6873], ["Se", "2e", 0.1218, 0.25, 0.8412], ["Se", "2e", 0.1637, 0.25, 0.4938], ["Se", "2e", 0.2429, 0.25, 0.2262], ["Se", "2e", 0.5307, 0.25, 0.0933], ["Se", "2e", 0.5559, 0.25, 0.5926], ["Se", "2e", 0.7539, 0.25, 0.3192], ["Se", "2e", 0.8303, 0.25, 0.9674]], "relaxed_in": "r²SCAN+rVV10", "starting_structure": "a calculated one from the Materials Project"}, "ground_state": {"method": "r²SCAN+rVV10", "program": "dft", "energy_above_hull_meV_per_atom": 16, "magnetic_order": "none"}, "notes_on_the_results": {"notes": ["The zone's boundary is listed only where a wave doubles the cell. The softest mode there has 66% of its kinetic energy on In and 34% on Se, and moves the atoms mostly along a.", "The spectrum has no gap wider than 6 cm⁻¹.", "It's calculated as a metal, without LO–TO splitting, so if the real crystal has a gap, the top of each band of modes may be too low.", "The remaining notes are on the crystal's structure and ground state.", "The ground state's bands, in r²SCAN+rVV10, touch or overlap only slightly, and that functional can close a real gap."]}, "run_times": {"this_property": ["r²SCAN+rVV10 single point, 271 runs: from 26 s (26 atoms, 64 k-points) to 3.5 min (52 atoms, 72 k-points) on 16 vCPUs, summing to 7.2 h.", "phonopy, phonon spectrum and thermal properties from given force constants (26 atoms): 3 s on 4 vCPUs (AMD EPYC).", "phonopy, phonon density of states from given force constants (26 atoms): 2 s on 4 vCPUs (AMD EPYC).", "phonopy, phonon dispersion from given force constants (26 atoms): 2 s on 4 vCPUs (AMD EPYC).", "Together these used 116 vCPU-hours."]}}